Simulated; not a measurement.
{"formula": "HfRu", "space_group": "Pm-3m", "property": "relaxed structure and ground state", "method": {"name": "RPBE", "program": "dft", "in_general": "The crystal is relaxed with density functional theory in a plane-wave PAW code, using RPBE, a GGA functional, with spin. DFT starts from a learned potential's guess (PET-MAD or PET-OMat) where that lies near the starting structure, and from the starting structure too where the guess goes far. A few collinear magnetic orders are tried wherever a moment survives, and the relaxation keeps the starting symmetry unless such an order lowers it. All this is at 0 K, for perfectly ordered crystals, without zero-point energy, spin–orbit coupling, a Hubbard U or long-range dispersion forces."}, "values": {"volume_Å3_per_atom": 17.47, "density_g_per_cm3": 13.29, "formation_energy_eV_per_atom": -0.765, "band_gap_eV": 0.0, "magnetic_order": "none"}, "structure": {"cell": {"a": 3.269}, "sites": [["Hf", "1a", 0, 0, 0], ["Ru", "1b", 0.5, 0.5, 0.5]], "relaxed_in": "RPBE", "starting_structure": "a measured one from the Crystallography Open Database", "before_relaxation": {"space_group": "Pm-3m", "cell": {"a": 3.233}, "sites": [["Hf", "1a", 0, 0, 0], ["Ru", "1b", 0.5, 0.5, 0.5]]}}, "measured": ["Measured at an unlisted temperature: a = 3.233 Å (Moscow university chemistry bulletin 27, 96, 1972; COD 1538250). The relaxed volume is 3.4% larger."], "notes_on_the_results": {"notes": ["Relaxed HfRu: space group Pm-3m, 2 atoms in the primitive cell, 17.47 Å³ per atom, 13.29 g/cm³", "Neighbours: Hf has 8 Ru at 2.83 Å and 6 Hf at 3.27 Å. Ru has 8 Hf at 2.83 Å and 6 Ru at 3.27 Å.", "Formation energy: −0.765 eV per atom, from hcp Hf (space group P6_3/mmc) and hcp Ru (space group P6_3/mmc).", "Magnetism: no moments. No lower state came from starting with parallel spins.", "Band gap (RPBE): none, so it is a metal. Its electrons could fill whole bands, but these overlap the next by at least 1.50 eV. The density of states at the Fermi level, averaged over about 0.1 eV, is 0.20 per eV per atom."]}, "run_times": {"this_calculation": ["RPBE single point, 4 runs (2 atoms): from 4 s (256 k-points, spin-polarised) to 4 s (1,458 k-points, spin-polarised, light settings) on 4 vCPUs, summing to 16 s.", "RPBE relaxation, 2 runs (2 atoms, 5 steps): 5 s (2,916 k-points) and 8 s (6,912 k-points) on 4 vCPUs (Intel Xeon).", "RPBE single point with band energies (2 atoms, 1,372 k-points, bands at 204 k-points): 4 s on 4 vCPUs (AMD EPYC).", "Together these used 2.2 vCPU-minutes."]}}